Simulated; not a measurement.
{"subject": "Diffusion of one Ru adatom on Pt(111) under 1.5% of biaxial tension", "series": ["Adatoms on Pt(111) under 1.5% of biaxial tension, in which the adatom changes", "Ru adatoms on Pt(111), under strain, in which the biaxial strain changes"], "substrate": "The cell has Pt₆₄ and one adatom, in 11.25 × 11.25 Å at 60°, and is 22.3 Å high. It was cut from the fcc crystal (a = 3.918 Å in PBEsol), with close-packed rows along x, and its lowest 32 atoms are held. The clean slab was relaxed in each semilocal method, also from one random shake, which found nothing lower by over 0.02 eV. No other reconstruction was tried, whatever the real face does.", "method": {"PBEsol": "Plane-wave PAW in the DFT code, with a cutoff of 420 eV (the middle of a smooth one), 3 × 3 k-points centred on Γ, Gaussian smearing of 0.15 eV extrapolated to zero, and a dipole correction. Spin is collinear, with a free moment. Each site and saddle is converged to 0.03 eV/Å on DFT's own forces, and each saddle's DFT curvature along its path is negative or nearly zero, unless a doubt says otherwise. Forces had an SCF tolerance of 1e-6 eV an atom, which is looser than the default. Each energy had the default, and the program's search for lower electronic states. In a magnetic slab that search keeps the order of the slab's moments.", "r²SCAN+rVV10": "Converged in the same way at its own lattice constant (+0.2%), with a cutoff of 570 eV. Its points began at PBEsol's, and it had no search of its own for other sites or paths.", "RPBE": "Converged in the same way at its own lattice constant (+1.9%), with a cutoff of 420 eV. Its points began at PBEsol's, and it had no search of its own for other sites or paths.", "search": "The learned potential PET-MAD-S v1.6.0, corrected to this case's 17 PBEsol points, proposed the structures. From 6 unlike places it found 2 sites and traced 2 paths between sites, and 4 exchanges with one surface atom, of which DFT followed the lowest if it came within about 0.6 eV of the hops. Every energy here is DFT's, but which sites a saddle joins, and the stability of each point in other directions, rest on that corrected potential. An exchange that DFT didn't follow can still end far below the adatom's lowest site.", "left_out": "The energies have no zero-point or thermal part, and no spin–orbit coupling. The cell is neutral, and the surface has no defects but those named."}, "known_errors": ["No measurement on a strained, capped, alloyed or partly covered metal was compared. Against 87 measured barriers on flat faces, mostly of metals, r²SCAN+rVV10's median error is 26% (0.08 eV), more often too high than too low, which misses our mark of 20%. Between cases that share an adatom or a substrate and differ by over 0.1 eV, it has the right order in 169 of 186 pairs, with a mean error of 47% of the mean difference. The measurements have errors too, and those of different laboratories sometimes differ severalfold. On the 67 that all three have, the median errors are 25% in r²SCAN+rVV10, 26% in PBEsol and 19% in RPBE.", "Against 26 measured adsorption energies of metal atoms, nearly all on metals, r²SCAN+rVV10's median error is 26% (0.53 eV; always guessing the measured median gives 15%), and it binds too strongly in 21. That misses our mark of 10%.", "A harder search from other starts, begun on another potential, was made for 24 random cases of this sort. It changed none of 31 barriers by over 0.03 eV, and 2 more had a value in only one of the searches. Rearranged structures are only met by chance, and it met one over 0.1 eV below the usual search's lowest in 1 of those cases. In one its lowest site was 1.6 eV (20%) higher.", "In 15 random cases on flat metals, two more layers with a finer k-mesh and more vacuum changed barriers by a mean of 0.01 eV (2% of their mean size) and at most 0.03 eV, and adsorption energies by a mean of 0.04 eV (1% or less of their mean size) and at most 0.14 eV. In 1 case the larger cell gave no barrier. In one more the two cells' lowest sites were unlike structures, 2.8 eV apart.", "In 11 random cases on flat metals, a wider cell changed barriers by a mean of 0.01 eV (3% of their mean size) and at most 0.07 eV, and adsorption energies by a mean of 0.04 eV (1% of their mean size) and at most 0.11 eV. In one more the two cells' lowest sites were unlike structures, 1.1 eV apart."], "meanings": "An adsorption energy is from the clean slab and the free atom, and is negative where the atom binds. A barrier for hopping is the highest saddle on the lowest route that was found from the adatom's lowest site to a copy of it, less that site's energy. A structure counts as rearranged, and not as a site, if an atom of the slab has left its place, or if the adatom lies over 2 Å below where it would touch the slab from above (by covalent radii).", "doubts": ["Some of these results are doubtful; see the notes after them."], "energies_eV": {"barrier for hopping, in the easiest direction": {"PBEsol": 0.375, "r²SCAN+rVV10": 0.335, "RPBE": 0.336}, "adsorption energy": {"PBEsol": -5.542, "r²SCAN+rVV10": -4.966, "RPBE": -4.292}}, "agreement_between_methods": ["The barrier for hopping spans 0.040 eV among these 3 methods, or 11% of their mean size.", "The adsorption energy spans 1.250 eV among these 3 methods, or 25% of their mean size.", "They agree on the sign of each energy that more than one of them gives."], "rates_per_second": {"about": "At 25, 100, 250 and 400 °C, for crossing one copy of that saddle from the site that its barrier counts from, by transition-state theory with no tunnelling or recrossing. Every method takes PBEsol's prefactors, which treat the adatom alone, on a held slab, as a quantum harmonic oscillator. The prefactors haven't been checked against measurements, and an error of 0.1 eV in a barrier changes a rate 49-fold at 25 °C and 5.6-fold at 400 °C.", "hopping, in the easiest direction": {"prefactor": "4.1e12, 4.1e12, 4.1e12, 4.1e12 (from vibrations of 4.8, 4.8 and 5.2 THz at the site, and 5.1 and 5.7 THz across the saddle)", "PBEsol": "1.9e6, 3.6e7, 1.0e9, 6.4e9", "r²SCAN+rVV10": "9.0e6, 1.2e8, 2.4e9, 1.3e10", "RPBE": "8.7e6, 1.2e8, 2.4e9, 1.3e10", "fastest_over_slowest": "4.7, 3.5, 2.4, 2"}}, "routes_in_PBEsol": {"barrier for hopping, in the easiest direction": "Routes of this height span the whole plane. On the corrected potential one of them has 2 moves, of 1.6 and 1.6 Å, and advances by (-1.4, -2.4) Å."}, "sites_and_saddles_in_PBEsol": {"lowest site": {"place": "an fcc hollow (above no atom of the second layer)", "nearest_neighbours_A": "3 Pt at 2.39", "height_over_the_clean_slab's_outermost_atom_A": 1.55, "most_displaced_atom_of_the_slab": "Pt, by 0.28 Å", "adatom's_Bader_charge_e": 0.41, "adatom's_Hirshfeld_moment_muB": 1.79, "cell's_moment_muB": 2.52, "change_in_the_work_function_eV": -0.55, "atoms_around_the_adatom_A": "Ru 0.00 0.00 0.00; Pt 1.64 -0.94 -1.47; Pt 0.00 1.89 -1.47; Pt -1.64 -0.94 -1.47; Pt 0.00 -3.25 -1.54; Pt 2.82 1.63 -1.54; Pt -2.82 1.63 -1.54; Pt -1.38 0.80 -3.70; Pt 1.38 0.80 -3.70; Pt 0.00 -1.59 -3.70"}, "saddle of the hop": {"energy_over_the_lowest_site_eV": 0.375, "place": "a bridge", "nearest_neighbours_A": "2 Pt at 2.38, 1 Pt at 2.79", "height_over_the_clean_slab's_outermost_atom_A": 1.68, "most_displaced_atom_of_the_slab": "Pt, by 0.28 Å", "adatom's_Bader_charge_e": 0.43, "adatom's_Hirshfeld_moment_muB": 2.24, "cell's_moment_muB": 3.17, "change_in_the_work_function_eV": -0.62, "adatom's_rough_share_of_the_motion_along_the_path": 0.88, "atoms_around_the_adatom_A": "Ru 0.00 0.00 0.00; Pt 0.88 1.43 -1.69; Pt -0.80 -1.48 -1.69; Pt -2.01 1.16 -1.55; Pt 2.08 -1.20 -1.58; Pt -0.64 0.37 -3.83; Pt -3.53 -1.26 -1.68; Pt -0.68 3.69 -1.68; Pt 0.76 -3.73 -1.68; Pt 3.61 1.21 -1.68"}, "other site 1": {"energy_over_the_lowest_site_eV": 0.188, "place": "an hcp hollow (above an atom of the second layer)", "nearest_neighbours_A": "3 Pt at 2.41", "height_over_the_clean_slab's_outermost_atom_A": 1.58, "most_displaced_atom_of_the_slab": "Pt, by 0.25 Å", "adatom's_Bader_charge_e": 0.42, "adatom's_Hirshfeld_moment_muB": 1.97, "cell's_moment_muB": 2.86, "change_in_the_work_function_eV": -0.57, "atoms_around_the_adatom_A": "Ru 0.00 0.00 0.00; Pt 0.00 -1.87 -1.53; Pt 1.62 0.93 -1.53; Pt -1.62 0.93 -1.53; Pt 2.81 -1.62 -1.58; Pt -2.81 -1.62 -1.58; Pt 0.00 3.25 -1.58; Pt 0.00 0.00 -3.66"}}, "clean_surface": {"work_function_eV": {"PBEsol": 5.78, "r²SCAN+rVV10": 5.76, "RPBE": 5.51}, "top_layer's_d_band_centre_from_the_Fermi_level_eV": {"PBEsol": {"Pt": -2.26}}, "largest_Hirshfeld_moment_of_an_atom_muB": {"PBEsol": 0.0, "r²SCAN+rVV10": 0.37, "RPBE": 0.0}}, "free_atom": {"moment_muB": {"PBEsol": 4.0, "r²SCAN+rVV10": 4.0, "RPBE": 4.0}}, "notes_on_the_results": {"doubts": ["For the clean slab, the program warned in RPBE that it couldn't rule out a lower magnetic state.", "The clean slab is magnetic in r²SCAN+rVV10 (up to 0.37 μB on an atom), but not in PBEsol and RPBE. That magnetism may be an error of the functional, which its values then carry."]}, "run_times": ["r²SCAN+rVV10 relaxation of a bulk metal in the DFT code (1 atoms): 10 s on 8 vCPUs (AMD EPYC).", "r²SCAN+rVV10 relaxation of a clean slab (64 atoms): 1,357 s on 16 vCPUs (AMD EPYC).", "PBEsol relaxation of a bulk metal in the DFT code (1 atoms): 7 s on 8 vCPUs (AMD EPYC).", "PBEsol relaxation of a clean slab, 2 runs (64 atoms): 146 to 614 s each on 16 vCPUs (Intel Xeon).", "search for sites and paths on the learned potential PET-MAD-S v1.6.0 (65 atoms): 162 s on 8 vCPUs (AMD EPYC).", "PBEsol single points that steer the search in the DFT code, 5 runs (65 atoms): 84 to 190 s each on 16 vCPUs (AMD EPYC, AMD EPYC 9755, Intel Xeon, Intel Xeon 6975P-C).", "search for sites and paths on the learned potential PET-MAD-S v1.6.0, corrected to the DFT points so far, 4 runs (65 atoms): 102 to 303 s each on 8 vCPUs (AMD EPYC, Intel Xeon).", "PBEsol points that settle a minimum, and its search for lower states, in the DFT code, 2 runs (65 atoms): 285 to 861 s each on 16 vCPUs (Intel Xeon).", "PBEsol points that settle a saddle, and its search for lower states, in the DFT code (65 atoms): 378 s on 16 vCPUs (AMD EPYC).", "PBEsol single point of a clean slab, with the search for lower states, in the DFT code (64 atoms): 325 s on 16 vCPUs (Intel Xeon).", "PBEsol states of a free atom in the DFT code (1 atoms): 14 s on 8 vCPUs (AMD EPYC).", "PBEsol single points for the adatom's vibrations in the DFT code, 2 runs (65 atoms): 466 to 545 s each on 16 vCPUs (AMD EPYC 9755, Intel Xeon 6975P-C).", "r²SCAN+rVV10 single point of a clean slab, with the search for lower states, in the DFT code (64 atoms): 622 s on 16 vCPUs (Intel Xeon).", "r²SCAN+rVV10 states of a free atom in the DFT code (1 atoms): 60 s on 8 vCPUs (AMD EPYC).", "r²SCAN+rVV10 points that settle a minimum, and its search for lower states, in the DFT code, 2 runs (65 atoms): 1,196 to 1,317 s each on 16 vCPUs (AMD EPYC).", "r²SCAN+rVV10 points that settle a saddle, and its search for lower states, in the DFT code (65 atoms): 2,337 s on 16 vCPUs (Intel Xeon).", "RPBE relaxation of a bulk metal in the DFT code (1 atoms): 8 s on 8 vCPUs (AMD EPYC).", "RPBE relaxation of a clean slab, 2 runs (64 atoms): 55 to 2,091 s each on 16 vCPUs (AMD EPYC, Intel Xeon).", "RPBE single point of a clean slab, with the search for lower states, in the DFT code (64 atoms): 738 s on 16 vCPUs (AMD EPYC).", "RPBE states of a free atom in the DFT code (1 atoms): 16 s on 8 vCPUs (AMD EPYC).", "RPBE points that settle a minimum, and its search for lower states, in the DFT code, 2 runs (65 atoms): 221 to 657 s each on 16 vCPUs (AMD EPYC, Intel Xeon).", "RPBE points that settle a saddle, and its search for lower states, in the DFT code (65 atoms): 760 s on 16 vCPUs (AMD EPYC)."]}